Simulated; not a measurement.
{"formula": "Ca4Mg3In2", "space_group": "P-3m1", "property": "electric field gradients and quadrupole couplings", "method": {"name": "r²SCAN", "program": "dft", "known_error": "In our tests on 74 crystals, 83 quadrupole couplings of various elements lay typically 10% from the measured ones, and within 25% four times in five, though small ones can be far off."}, "notes": ["The gradients are for atoms at rest. Vzz is the tensor's principal value of largest size. A coupling is the size of eQVzz/h, for the isotope's tabulated quadrupole moment Q (Stone, IAEA, INDC(NDS)-0833, 2021). A site's number counts its element's sites in the structure's order.", "Spin–orbit coupling is left out, which can move the gradients at and beside In. In our tests it moved some heavy elements' by next to nothing, and Bi's in Bi₂Se₃ by over half."], "caution": "Some of these results are doubtful; see the notes after them.", "values": {"sites": {"Ca1": {"Vzz_1e21_V_per_m2": -0.46, "asymmetry": 0.0, "isotope": "43Ca", "quadrupole_coupling_size_MHz": 0.455, "highest_NQR_line_MHz": 0.097}, "Ca2": {"Vzz_1e21_V_per_m2": 1.51, "asymmetry": 0.0, "isotope": "43Ca", "quadrupole_coupling_size_MHz": 1.49, "highest_NQR_line_MHz": 0.319}, "Mg1": {"Vzz_1e21_V_per_m2": -0.17, "asymmetry": 0.0, "isotope": "25Mg", "quadrupole_coupling_size_MHz": 0.835, "highest_NQR_line_MHz": 0.25}, "Mg2": {"Vzz_1e21_V_per_m2": 0.24, "asymmetry": 0.0, "isotope": "25Mg", "quadrupole_coupling_size_MHz": 1.16, "highest_NQR_line_MHz": 0.347}, "In": {"Vzz_1e21_V_per_m2": 4.03, "asymmetry": 0.0, "Vzz_axis": "along c (along its bonds to Ca and Mg)", "isotope": "115In", "quadrupole_coupling_size_MHz": 75.1, "highest_NQR_line_MHz": 12.5}}}, "structure": {"cell": {"a": 5.41, "c": 10.366}, "sites": [["Ca", "2c", 0, 0, 0.3244], ["Ca", "2d", "1/3", "2/3", 0.124], ["Mg", "1a", 0, 0, 0], ["Mg", "2d", "1/3", "2/3", 0.5148], ["In", "2d", "1/3", "2/3", 0.8088]], "relaxed_in": "r²SCAN", "starting_structure": "a calculated one from the Alexandria database"}, "ground_state": {"method": "r²SCAN", "program": "dft", "energy_above_hull_meV_per_atom": 51, "magnetic_order": "none"}, "notes_on_the_results": {"notes": ["By Löwdin's projections, In's p orbital along the axis of Vzz holds 1.03 electrons, and the two across it 1.08 each on average. These counts move charge from anions to cations, so they compare only between sites with like neighbours, and to about 0.03 electron. In our tests an imbalance of under 0.2 electron followed the gradient poorly.", "At Ca1, Ca2, Mg1 and Mg2, a coarser mesh of k-points may change the gradient by up to a quarter, or by 0.04 × 10²¹ V/m² where it is small."]}, "run_times": {"this_property": ["r²SCAN single point with electric field gradients, 2 runs (9 atoms): 8 s (882 k-points) and 14 s (1,800 k-points) on 16 vCPUs (AMD EPYC).", "r²SCAN single point (9 atoms, 405 k-points): 22 s on 4 vCPUs (Intel Xeon).", "Together these used 7.3 vCPU-minutes."]}}